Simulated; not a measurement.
{"formula": "C8H7FO2", "space_group": "P2_1/c", "property": "effective masses", "method": {"name": "r²SCAN+rVV10 without spin–orbit coupling or phonons, as the bare bands' conductivity masses, averaged over each edge's carriers at 300 K", "program": "The DFT code and BoltzTraP2 26.3.1", "known_error": "We have no test on crystals of molecules or on bands as narrow as its electrons', whose masses depend strongly on the functional, and whose real carriers often hop as small polarons."}, "notes": ["A carrier's mass is the harmonic mean over directions.", "The distance to the next band is the least at one k-point, among the states within 0.1 eV of the edge.", "Values are capped at 50 mₑ. A heavier mass is only rough, and the interpolation's noise can make it far too light.", "Coordinates of k are in the reciprocal axes of the conventional cell.", "The remaining notes are on the crystal's structure and ground state.", "In a crystal of molecules, the gap in r²SCAN+rVV10 was typically 35 to 45% narrower than by G₀W₀ in our tests."], "structure": {"cell": {"a": 3.673, "b": 14.034, "c": 13.419, "beta": 105.53}, "sites": [["C", "4e", 0.0341, 0.2338, 0.0823], ["C", "4e", 0.0748, 0.2023, 0.5037], ["C", "4e", 0.1274, 0.6398, 0.4466], ["C", "4e", 0.1468, 0.2357, 0.6857], ["C", "4e", 0.1817, 0.5716, 0.3662], ["C", "4e", 0.2228, 0.1113, 0.5296], ["C", "4e", 0.2919, 0.1457, 0.7122], ["C", "4e", 0.3253, 0.0861, 0.6324], ["H", "4e", 0.0886, 0.0378, 0.1714], ["H", "4e", 0.1226, 0.7058, 0.5962], ["H", "4e", 0.1199, 0.2168, 0.2468], ["H", "4e", 0.2552, 0.063, 0.4698], ["H", "4e", 0.2802, 0.6066, 0.3057], ["H", "4e", 0.3778, 0.516, 0.4037], ["H", "4e", 0.3779, 0.1216, 0.7916], ["O", "4e", 0.0272, 0.727, 0.0958], ["O", "4e", 0.2194, 0.6149, 0.5392], ["F", "4e", 0.4675, -0.0021, 0.6573]], "relaxed_in": "r²SCAN+rVV10", "starting_structure": "a measured one from the Crystallography Open Database"}, "values": {"electron_mass_mₑ": 6.7, "electron_masses_by_direction_mₑ": {"along a": 2.8, "along b": 13, "normal to the ab plane": "over 50"}, "electron_density_of_states_mass_mₑ": 8.0, "effective_density_of_conduction_states_at_300_K_per_cm3": 5.6e+20, "conduction_bottom_at": "zone-boundary point k = (0.5, 0, 0)", "distance_to_the_next_conduction_band_eV": 0.0, "hole_mass_mₑ": 2.4, "hole_masses_by_direction_mₑ": {"at 2° from a": 1.0, "at 2° from the normal to the ab plane": 4.9, "along b": 22}, "hole_density_of_states_mass_mₑ": 3.4, "effective_density_of_valence_states_at_300_K_per_cm3": 1.6e+20, "valence_top_at": "Γ", "distance_to_the_next_valence_band_eV": 0.0}, "ground_state": {"method": "r²SCAN+rVV10", "program": "dft", "energy_above_hull_meV_per_atom": 219, "magnetic_order": "none"}, "notes_on_the_results": {"notes": ["Electrons, whose edge lies at the zone-boundary point k = (0.5, 0, 0): 2.81 mₑ along a, 13.2 along b and 59 normal to the ab plane, with a harmonic mean of 6.68. Their density-of-states mass, with all bands and valleys, is 7.96 mₑ. At the edge's own wavevector, the next band lies 0.02 eV higher. Among the states within 0.1 eV of the edge, that vertical distance falls to zero.", "The remaining notes are on the crystal's structure and ground state.", "Its volume ends 5% smaller than in the measured structure from which it began. The calculation leaves out thermal and zero-point expansion."]}, "run_times": {"this_property": ["r²SCAN+rVV10 single point with band energies, 5 runs (72 atoms, 20 k-points): from 13 s (bands at 34 k-points) to 74 s (bands at 320 k-points) on 16 vCPUs, summing to 3.8 min.", "BoltzTraP2, band interpolation and Boltzmann transport (72 atoms, 8 bands, 396 irreducible k-points): 3 s on 4 vCPUs (Intel Xeon).", "Together these used 62 vCPU-minutes."]}}